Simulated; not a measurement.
{"film": "amorphous In–Zn oxide (In:Zn = 1:2)", "defect": "an oxygen vacancy", "method": "Plane-wave PAW DFT in VASP 6.6.1, with the potentials In_d, Ga_d_GW, Zn, O and H, at 450 eV, in a periodic amorphous cell of about 72 metal atoms, made self-consistent at the one k-point (¼, ¼, ¼). Each run begins with a rough one in PBEsol, which in a charged cell gives a BRMIX warning, as it starts from neutral atoms. Every run is a single point at a structure that r²SCAN relaxed in our DFT code, in a cell that a learned potential had quenched. A defect's structure is a minimum from a search about one site. It needn't be the lowest there, nor its charge the stable one. The cell has one defect for about 100 O, and a uniform background cancels any charge. Its O are matched to the perfect film's by the least movement, which also names any vacant site, and a distance from the defect is from the nearest of that site and its H. r²SCAN and LAK are meta-GGAs, and HSE06 is a screened hybrid. A quadrupole coupling, as NMR sees it, is C_Q = eQV_zz/h, where V_zz is the largest principal value in size of the electric field gradient at the nucleus, with the atoms at rest and no spin. η is that tensor's asymmetry, from 0 to 1, and near 1 the sign of C_Q means little. Q is 2.85783 for ²H, −25.58 for ¹⁷O, 772 for ¹¹⁵In, 107 for ⁷¹Ga and 122 for ⁶⁷Zn, in mb (Pyykkö, Mol. Phys. 116, 1328, 2018), the last good to 8%. The cores are frozen, so their polarisation is left out. The atoms described are any H, any hydroxyl's O, the nearest metal to any H on metal and, where electrons are trapped, the nearby metal or pair of metals whose spheres gain most s electrons in r²SCAN. Beside an H, those must also match the metals that hold the electrons in our DFT code. If that leaves no O or no metal, the most changed one is added, which is that within 4 Å whose 1s level the defect moves most, up or down. In, Ga and Zn count as bonded to O within 2.65, 2.35 and 2.5 Å, and to H within 2.45, 2.2 and 2.25, and H to O within 1.3.", "film's_making": "The film is modelled by 7 cubic, periodic and stoichiometric cells of 156 atoms, with no surface and no hydrogen of their own. A learned potential cooled each from a melt, at 10 K/ps from 1,900 to 700 K, at no pressure. 1 more of this film's cells was dropped for beginning to crystallise. r²SCAN relaxed the cells to zero pressure, though a cube keeps a shear stress of about 1 GPa, and aged them: it put a vacancy (neutral, and +2) or a proton at each O, or a hydride beside each metal atom, relaxed, undid that and relaxed again, and kept any form that was over 0.04 eV lower with no O–O or metal–metal bond. A wider search can still find lower ones. A sputtered or ALD film isn't made so, and its structure may differ.", "known_errors": "Against PySCF's r²SCAN with all electrons in 11 small molecules, the gradients at In, Ga and Zn were on average 10 to 12% too small with the usual potentials, and 2 to 4% with semicore ones, which free the next s and p shells. With either they were about 4% too small at O, and 3% too large at H. In four cells of amorphous InGaZnO₄, semicore potentials raised In's by 10%, Ga's by 9% and Zn's by 4%. No value here is corrected for that. In five defects' cells with the usual potentials, a cutoff of 600 eV or four k-points moved an element's in r²SCAN by under 1% on average. No larger cell was tried, and no second code has repeated a film.", "lab_check": "Against seven measured couplings of Zn, Ga and O in crystalline oxides and hydroxides, r²SCAN's median miss was 20%, which misses our bar of 15%, LAK's 20% and HSE06's 18%. r²SCAN's were 20 to 26% too small at three Ga, 43% at the one Zn, and up to 17% too large at three O. With semicore potentials, which we tried afterwards, its median miss was 18%. We found none at In or H, or in a film.", "series": "Quadrupole couplings: oxygen vacancies in amorphous In–Zn oxide (In:Zn = 1:2)", "cell": {"name": "cell 4, site 88", "atoms_with_no_defect": "In24 Zn48 O84", "side_Å": 12.48, "film's_density_g/cm³": 6.17}, "charge": "+2", "metals_about_the_vacant_site_in_the_perfect_film": "In2Zn", "atoms_within_4_Å_of_the_defect_or_described_below,_by_their_numbers_in_this_cell,_xyz_in_Å": "the vacant site: 0.00 0.00 0.00; In 3: 1.26 -0.99 1.40; Zn 30: 0.19 1.96 -0.96; O 72: -0.90 -0.75 1.93; In 6: -0.34 -1.68 -1.56; O 89: -1.04 1.03 -1.92; Zn 57: -2.48 -0.23 0.88; O 118: -2.02 -1.70 -0.42; O 112: 0.46 -2.72 0.52; O 109: 3.02 -0.70 0.21; O 98: 1.50 0.57 2.75; Zn 35: -1.39 -2.59 1.23; O 105: 0.41 3.12 0.51; O 131: 1.57 -1.47 -2.37; Zn 47: 1.56 2.28 1.92; O 99: -3.06 1.50 0.39; Zn 24: -0.48 0.48 3.37; O 122: 1.83 2.09 -2.09; Zn 62: -0.63 0.39 -3.75; O 146: -1.30 2.12 2.95; O 144: -1.54 -1.32 -3.32; In 11: -1.95 3.16 1.25; In 1: -3.06 1.88 -1.71", "about_this_form": ["A wider search in r²SCAN has since found a lower form at this site and charge."], "nuclei": [{"nucleus": "¹⁷O of atom 122", "is": "the most changed O within 4 Å", "neighbours_(and_how_many_O_each_metal_has)": "Zn at 1.99 Å (3 O), Zn at 2.01 Å (4 O), In at 2.14 Å (5 O), In at 2.19 Å (6 O)", "from_the_defect_Å": 3.48, "in_the_perfect_film": "Zn at 2.00 Å (4 O), Zn at 2.07 Å (5 O), In at 2.11 Å (5 O), In at 2.17 Å (6 O)", "moved_from_there_Å": 0.15, "in_the_perfect_film_in_r²SCAN": {"C_Q_MHz": -3.95, "η": 0.29}, "C_Q_MHz": {"r²SCAN": -3.19, "LAK": -3.0, "HSE06": -3.34}, "η": {"r²SCAN": 0.8, "LAK": 0.8, "HSE06": 0.79}}, {"nucleus": "⁶⁷Zn of atom 30", "is": "the most changed metal within 4 Å", "neighbours": "O at 1.83, 1.88 and 1.99 Å; nearest metal Zn at 2.88 Å", "from_the_defect_Å": 2.19, "in_the_perfect_film": "O at 1.88, 1.96, 2.00 and 2.06 Å; nearest metal Zn at 2.84 Å", "moved_from_there_Å": 0.33, "in_the_perfect_film_in_r²SCAN": {"C_Q_MHz": -18.3, "η": 0.77}, "C_Q_MHz": {"r²SCAN": 50.0, "LAK": 51.0, "HSE06": 51.3}, "η": {"r²SCAN": 0.64, "LAK": 0.62, "HSE06": 0.69}}], "other_atoms_within_4_Å": {"columns": "the atom (and its neighbours), its distance from the defect in Å, C_Q in MHz in the perfect film in r²SCAN, the same here in r²SCAN, LAK and HSE06, and η here in r²SCAN", "rows": ["In 3 (5 O) 2.12 -74 251 247 270 0.96", "O 72 (InZn3, was Zn4) 2.26 2.09 -2.20 -2.08 -2.36 0.71", "In 6 (5 O) 2.32 301 -305 -304 -324 0.04", "O 89 (InZn2, was InZn3) 2.41 2.25 2.73 2.56 2.80 0.83", "Zn 57 (4 O) 2.64 -23.0 27.9 28.5 28.4 0.64", "O 118 (InZn3) 2.67 1.82 -2.76 -2.51 -2.97 0.54", "O 112 (In3Zn, was In2Zn) 2.81 3.10 -2.59 -2.48 -2.76 0.73", "O 109 (In2Zn2) 3.11 -3.27 -3.16 -2.95 -3.40 0.81", "O 98 (InZn3) 3.18 1.00 2.19 2.11 2.30 0.30", "Zn 35 (4 O) 3.19 -18.3 -21.4 -21.7 -22.9 0.34", "O 105 (In3Zn2) 3.19 -2.46 -3.31 -3.24 -3.36 0.21", "O 131 (In2Zn2) 3.20 -2.48 -4.16 -3.93 -4.42 0.23", "Zn 47 (4 O, was 5 O) 3.36 -17.0 16.4 16.8 16.8 0.95", "O 99 (In2Zn2) 3.43 0.99 1.05 1.08 1.00 0.85", "Zn 24 (4 O) 3.44 23.6 23.3 23.8 23.8 0.49", "Zn 62 (4 O) 3.82 -14.1 15.5 15.9 15.8 0.81", "O 146 (In2Zn, was In2Zn2) 3.86 3.82 4.24 3.88 4.49 0.26", "O 144 (InZn3) 3.89 2.88 3.10 2.93 3.21 0.47", "In 11 (6 O) 3.92 186 202 201 212 0.66", "In 1 (6 O) 3.98 -171 -155 -155 -163 0.47"]}, "run_times": ["r²SCAN ground state, with core levels and field gradients, in VASP, 2 runs (155 to 156 atoms): 492 to 675 s each on 16 vCPUs (AMD EPYC, Intel Xeon).", "LAK ground state, with core levels and field gradients, in VASP (155 atoms): 504 s on 16 vCPUs (AMD EPYC).", "HSE06 ground state, with core levels and field gradients, in VASP (155 atoms): 2,351 s on 16 vCPUs (AMD EPYC)."]}